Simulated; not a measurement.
{"formula": "RhPSe", "space_group": "Pmn2_1", "property": "band gap", "method": {"name": "HSE06, without phonons or spin–orbit coupling, but for the values that name the coupling", "program": "dft", "known_error": "In our tests on 13 compounds of Ru, Rh or Os without moments, to which it gave under 2.3 eV, HSE06's gap was always wider than the measured one, by 0.35 eV on average."}, "notes": ["HSE06's band edges were sought on its k-mesh, at points where the ground state's bands lie at or near their edges, and where its own levels pointed to a narrower gap. So a place that symmetry doesn't fix is usually taken from those bands, and is only rough.", "Coordinates of k are in the reciprocal axes of the conventional cell."], "caution": "The crystal's structure or ground state is in some doubt; see the notes after the results.", "values": {"band_gap_eV": 0.56, "gap_type": "indirect", "valence_top_at": "near k = (0, 0.43, 0)", "conduction_bottom_at": "zone-boundary point k = (0.5, 0, 0.5)", "least_direct_gap_eV": 1.57, "least_direct_gap_at": "near k = (0.11, 0.5, 0)", "band_gap_with_spin_orbit_eV": 0.51}, "structure": {"cell": {"a": 3.648, "b": 4.793, "c": 5.825}, "sites": [["Rh", "2a", 0, 0.225, 0], ["P", "2a", 0, 0.0468, 0.3744], ["Se", "2a", 0, 0.4387, 0.6117]], "relaxed_in": "r²SCAN", "starting_structure": "a calculated one from the Alexandria database"}, "ground_state": {"method": "r²SCAN", "program": "dft", "energy_above_hull_meV_per_atom": 45, "band_gap_eV": 0.11, "magnetic_order": "none"}, "notes_on_the_results": {"notes": ["The gap with spin–orbit coupling is HSE06's, less the 0.05 eV that the coupling takes from the gap in r²SCAN on this structure.", "The remaining notes are on the crystal's structure and ground state.", "The crystal lies 45 meV per atom above another structure of this formula, one from Alexandria in space group Pca2_1.", "Another structure of this formula, one from the Materials Project in space group P2_13, lies 25 meV per atom below the crystal."]}, "run_times": {"this_property": ["HSE06 single point with band energies (6 atoms, 180 k-points, bands at 5 k-points): 28 s on 16 vCPUs (AMD EPYC).", "HSE06 single point (6 atoms, 180 k-points): 16 s on 16 vCPUs (AMD EPYC).", "r²SCAN+SOC single point with band energies (6 atoms, 144 k-points, with a search for the band edges over many further k-points): 14 s on 16 vCPUs (AMD EPYC).", "Together these used 15 vCPU-minutes.", "Of these, the runs added for a study of the band edges with spin–orbit coupling (methods run: r²SCAN+SOC) used 3.7 vCPU-minutes.", "A calculation may also rest on runs that weren't added for it."]}}